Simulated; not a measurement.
{"series": "on α-cristobalite SiO₂(101) with 4.9 single silanols per nm²: SiMe₃(NHSiMe₃) binds at O–H and loses NHSiMe₃ as SiMe₃(NH₂), with or without a helper, whose own adsorption counts in energies from the gas", "what_changes": "the helping molecule", "about": "These values are gathered from the members' own records, and the series may have further members that aren't given here. A pair of members is compared in the methods that have both. The methods disagree on it if two put it in opposite orders, each by more than any stated margin, and it's otherwise too close to tell if one is within that margin. Signs are counted likewise. A percentage is null where the mean size is within the margin. Agreement between methods doesn't show that they're right.", "quantities": [{"quantity": "the adsorption energy, in eV", "methods_and_checks": [{"for": ["one H₂O from the gas, which passes the proton on", "one MeNH₂ from the gas, which passes the proton on"], "about": "Plane-wave PAW DFT on slabs in VASP 6.6.1, with no zero-point terms. A learned potential proposed the structures, r²SCAN+rVV10 converged them, and any other method is a single point on those. This sort of step missed our check against measurements. Against 4 measured apparent activation energies, of silanes with silica's OH and of water with Al–CH₃, with zero-point terms added, r²SCAN+rVV10 was off by 0.27 eV on average (31% of their mean size), and too low in 2. On the same structures the error was 0.26 eV (30%) in HSE06-D3(BJ), 0.28 eV (33%) in rev-vdW-DF2, 0.48 eV (56%) in RPBE. Of 5 differences over 0.3 eV between those cases, r²SCAN+rVV10 had the right sign in 3, and was off by 0.45 eV (55%) on average. One reference was measured in supercritical CO₂, and one is our slope through two measured rates. No barrier of a metal precursor, or on a nitride, was checked. As a rough test of energies, one molecule's ligand exchanges in r²SCAN+rVV10 released this share of a whole cycle's measured heat, which includes the film's condensation: 72% for Al₂O₃. These checks, and any counts of repeated searches, are from calculations in our DFT code, another code. On our DFT code's structures for 81 cases, VASP's barriers and energies differed from that code's by a mean 0.016 eV in r²SCAN+rVV10 (1.4% of their mean size), by 0.009 eV or less in HSE06-D3(BJ) and RPBE (under 1%), and by 0.031 eV in rev-vdW-DF2 (3%). In the 38 quickest of 64 cases that were repeated whole, r²SCAN+rVV10's values differed by a median 0.013 eV (1%). But three of those searches ended with another path or site, and had values up to fourfold, or 1.5 eV, apart. RPBE has no dispersion term, so can put a state that dispersion binds, as it does a large adsorbed molecule, far too high. The methods' agreement is therefore also counted without it. A value “on a cluster” is a hybrid's on the slab, corrected to the named method on a cluster that is cut from it, and so isn't independent of that hybrid's."}, {"for": ["one NH₃ from the gas, which passes the proton on"], "about": "Plane-wave PAW DFT on slabs in VASP 6.6.1, with no zero-point terms. A learned potential proposed the structures, r²SCAN+rVV10 converged them, and any other method is a single point on those. This sort of step missed our check against measurements. Against 4 measured apparent activation energies, of silanes with silica's OH and of water with Al–CH₃, with zero-point terms added, r²SCAN+rVV10 was off by 0.27 eV on average (31% of their mean size), and too low in 2. On the same structures the error was 0.26 eV (30%) in HSE06-D3(BJ), 0.28 eV (33%) in rev-vdW-DF2, 0.48 eV (56%) in RPBE. Of 5 differences over 0.3 eV between those cases, r²SCAN+rVV10 had the right sign in 3, and was off by 0.45 eV (55%) on average. One reference was measured in supercritical CO₂, and one is our slope through two measured rates. No barrier of a metal precursor, or on a nitride, was checked. As a rough test of energies, one molecule's ligand exchanges in r²SCAN+rVV10 released this share of a whole cycle's measured heat, which includes the film's condensation: 72% for Al₂O₃. These checks, and any counts of repeated searches, are from calculations in our DFT code, another code. On our DFT code's structures for 81 cases, VASP's barriers and energies differed from that code's by a mean 0.016 eV in r²SCAN+rVV10 (1.4% of their mean size), by 0.009 eV or less in HSE06-D3(BJ) and RPBE (under 1%), and by 0.031 eV in rev-vdW-DF2 (3%). In the 38 quickest of 64 cases that were repeated whole, r²SCAN+rVV10's values differed by a median 0.013 eV (1%). But three of those searches ended with another path or site, and had values up to fourfold, or 1.5 eV, apart. RPBE has no dispersion term, so can put a state that dispersion binds, as it does a large adsorbed molecule, far too high. The methods' agreement is therefore also counted without it."}], "members": [{"member": "one H₂O from the gas, which passes the proton on", "note": "Its own record lists a doubt.", "r²SCAN+rVV10": -1.61, "HSE06-D3(BJ)": -1.62, "rev-vdW-DF2": -1.49, "RPBE": -0.07, "ωB97M-V on a cluster": -1.6}, {"member": "one MeNH₂ from the gas, which passes the proton on", "note": "Its own record lists a doubt. Its path starts with one bond already parted, for which no saddle was located.", "r²SCAN+rVV10": -1.77, "HSE06-D3(BJ)": -1.81, "rev-vdW-DF2": -1.71, "RPBE": -0.1, "ωB97M-V on a cluster": -1.71}, {"member": "one NH₃ from the gas, which passes the proton on", "note": "Its own record lists a doubt.", "r²SCAN+rVV10": -1.71, "HSE06-D3(BJ)": -1.76, "rev-vdW-DF2": -1.62, "RPBE": -0.09}], "agreement": {"margin": 0.03, "all methods but RPBE and ωB97M-V on a cluster": {"on_each_member's_sign": {"agree": 3, "disagree": 0}, "on_each_pair's_order": {"agree": 3, "disagree": 0}}, "all methods": {"on_each_member's_sign": {"agree": 3, "disagree": 0}, "on_each_pair's_order": {"agree": 0, "disagree": 0, "too_close_to_tell": 3}}, "HSE06-D3(BJ) against r²SCAN+rVV10": {"on_each_member's_sign": {"agree": 3, "disagree": 0}, "on_each_pair's_order": {"agree": 3, "disagree": 0}, "mean_difference": -0.0333, "mean_absolute_difference_as_percent_of_the_mean_size": 2.0, "mean_absolute_difference_in_changes_between_members_as_percent_of_their_mean_size": 25.0}, "rev-vdW-DF2 against r²SCAN+rVV10": {"on_each_member's_sign": {"agree": 3, "disagree": 0}, "on_each_pair's_order": {"agree": 3, "disagree": 0}, "mean_difference": 0.09, "mean_absolute_difference_as_percent_of_the_mean_size": 5.3, "mean_absolute_difference_in_changes_between_members_as_percent_of_their_mean_size": 37.5}, "RPBE against r²SCAN+rVV10": {"on_each_member's_sign": {"agree": 3, "disagree": 0}, "on_each_pair's_order": {"agree": 0, "disagree": 0, "too_close_to_tell": 3}, "mean_difference": 1.61, "mean_absolute_difference_as_percent_of_the_mean_size": 94.9, "mean_absolute_difference_in_changes_between_members_as_percent_of_their_mean_size": 81.2}, "ωB97M-V on a cluster against r²SCAN+rVV10": {"on_each_member's_sign": {"agree": 2, "disagree": 0}, "on_each_pair's_order": {"agree": 1, "disagree": 0}, "mean_difference": 0.035, "mean_absolute_difference_as_percent_of_the_mean_size": 2.1, "mean_absolute_difference_in_changes_between_members_as_percent_of_their_mean_size": 31.3}}}, {"quantity": "the reaction energy, in eV", "methods_and_checks": [{"for": ["one H₂O from the gas, which passes the proton on", "one MeNH₂ from the gas, which passes the proton on"], "about": "Plane-wave PAW DFT on slabs in VASP 6.6.1, with no zero-point terms. A learned potential proposed the structures, r²SCAN+rVV10 converged them, and any other method is a single point on those. This sort of step missed our check against measurements. Against 4 measured apparent activation energies, of silanes with silica's OH and of water with Al–CH₃, with zero-point terms added, r²SCAN+rVV10 was off by 0.27 eV on average (31% of their mean size), and too low in 2. On the same structures the error was 0.26 eV (30%) in HSE06-D3(BJ), 0.28 eV (33%) in rev-vdW-DF2, 0.48 eV (56%) in RPBE. Of 5 differences over 0.3 eV between those cases, r²SCAN+rVV10 had the right sign in 3, and was off by 0.45 eV (55%) on average. One reference was measured in supercritical CO₂, and one is our slope through two measured rates. No barrier of a metal precursor, or on a nitride, was checked. As a rough test of energies, one molecule's ligand exchanges in r²SCAN+rVV10 released this share of a whole cycle's measured heat, which includes the film's condensation: 72% for Al₂O₃. These checks, and any counts of repeated searches, are from calculations in our DFT code, another code. On our DFT code's structures for 81 cases, VASP's barriers and energies differed from that code's by a mean 0.016 eV in r²SCAN+rVV10 (1.4% of their mean size), by 0.009 eV or less in HSE06-D3(BJ) and RPBE (under 1%), and by 0.031 eV in rev-vdW-DF2 (3%). In the 38 quickest of 64 cases that were repeated whole, r²SCAN+rVV10's values differed by a median 0.013 eV (1%). But three of those searches ended with another path or site, and had values up to fourfold, or 1.5 eV, apart. RPBE has no dispersion term, so can put a state that dispersion binds, as it does a large adsorbed molecule, far too high. The methods' agreement is therefore also counted without it. A value “on a cluster” is a hybrid's on the slab, corrected to the named method on a cluster that is cut from it, and so isn't independent of that hybrid's."}, {"for": ["one NH₃ from the gas, which passes the proton on"], "about": "Plane-wave PAW DFT on slabs in VASP 6.6.1, with no zero-point terms. A learned potential proposed the structures, r²SCAN+rVV10 converged them, and any other method is a single point on those. This sort of step missed our check against measurements. Against 4 measured apparent activation energies, of silanes with silica's OH and of water with Al–CH₃, with zero-point terms added, r²SCAN+rVV10 was off by 0.27 eV on average (31% of their mean size), and too low in 2. On the same structures the error was 0.26 eV (30%) in HSE06-D3(BJ), 0.28 eV (33%) in rev-vdW-DF2, 0.48 eV (56%) in RPBE. Of 5 differences over 0.3 eV between those cases, r²SCAN+rVV10 had the right sign in 3, and was off by 0.45 eV (55%) on average. One reference was measured in supercritical CO₂, and one is our slope through two measured rates. No barrier of a metal precursor, or on a nitride, was checked. As a rough test of energies, one molecule's ligand exchanges in r²SCAN+rVV10 released this share of a whole cycle's measured heat, which includes the film's condensation: 72% for Al₂O₃. These checks, and any counts of repeated searches, are from calculations in our DFT code, another code. On our DFT code's structures for 81 cases, VASP's barriers and energies differed from that code's by a mean 0.016 eV in r²SCAN+rVV10 (1.4% of their mean size), by 0.009 eV or less in HSE06-D3(BJ) and RPBE (under 1%), and by 0.031 eV in rev-vdW-DF2 (3%). In the 38 quickest of 64 cases that were repeated whole, r²SCAN+rVV10's values differed by a median 0.013 eV (1%). But three of those searches ended with another path or site, and had values up to fourfold, or 1.5 eV, apart. RPBE has no dispersion term, so can put a state that dispersion binds, as it does a large adsorbed molecule, far too high. The methods' agreement is therefore also counted without it."}], "members": [{"member": "one H₂O from the gas, which passes the proton on", "note": "Its own record lists a doubt. In RPBE another of its products lies lower.", "r²SCAN+rVV10": -0.83, "HSE06-D3(BJ)": -0.88, "rev-vdW-DF2": -0.78, "RPBE": -0.5}, {"member": "one MeNH₂ from the gas, which passes the proton on", "note": "Its own record lists a doubt.", "r²SCAN+rVV10": -0.83, "HSE06-D3(BJ)": -0.88, "rev-vdW-DF2": -0.78, "RPBE": -0.51}, {"member": "one NH₃ from the gas, which passes the proton on", "note": "Its own record lists a doubt.", "r²SCAN+rVV10": -0.78, "HSE06-D3(BJ)": -0.84, "rev-vdW-DF2": -0.72, "RPBE": -0.48}], "agreement": {"margin": 0.03, "all methods but RPBE": {"on_each_member's_sign": {"agree": 3, "disagree": 0}, "on_each_pair's_order": {"agree": 2, "disagree": 0, "too_close_to_tell": 1}}, "all methods": {"on_each_member's_sign": {"agree": 3, "disagree": 0}, "on_each_pair's_order": {"agree": 0, "disagree": 0, "too_close_to_tell": 3}}, "HSE06-D3(BJ) against r²SCAN+rVV10": {"on_each_member's_sign": {"agree": 3, "disagree": 0}, "on_each_pair's_order": {"agree": 2, "disagree": 0, "too_close_to_tell": 1}, "mean_difference": -0.0533, "mean_absolute_difference_as_percent_of_the_mean_size": 6.6, "mean_absolute_difference_in_changes_between_members_as_percent_of_their_mean_size": 20.0}, "rev-vdW-DF2 against r²SCAN+rVV10": {"on_each_member's_sign": {"agree": 3, "disagree": 0}, "on_each_pair's_order": {"agree": 2, "disagree": 0, "too_close_to_tell": 1}, "mean_difference": 0.0533, "mean_absolute_difference_as_percent_of_the_mean_size": 6.6, "mean_absolute_difference_in_changes_between_members_as_percent_of_their_mean_size": 20.0}, "RPBE against r²SCAN+rVV10": {"on_each_member's_sign": {"agree": 3, "disagree": 0}, "on_each_pair's_order": {"agree": 0, "disagree": 0, "too_close_to_tell": 3}, "mean_difference": 0.317, "mean_absolute_difference_as_percent_of_the_mean_size": 38.9, "mean_absolute_difference_in_changes_between_members_as_percent_of_their_mean_size": 60.0}}}]}